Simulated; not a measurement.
{"formula": "MgAl2S4", "space_group": "R-3m", "property": "point defect", "of": {"defect": "Fe on Mg's site"}, "method": {"name": "r²SCAN+rVV10 supercell at one k-point, searched from several starting structures in PBEsol, corrected for its size, and set against HSE06's band edges", "program": "VASP 6.6.1, with our DFT code for the band edges and the permittivity, and pydefect 0.10.1 for the correction", "known_error": "Twenty-nine levels of Ti to Cu, nearly all in tetrahedral semiconductors, were 0.2 eV from measured ones on average, but both in gaps of over 3.5 eV were 0.8 too high; formation energies were 0.5 eV off for Schottky and Frenkel pairs, nearly all in halides, and a like calculation of neutral oxygen vacancies was 0.8 eV off."}, "notes": ["Charges from +2 to −4 were calculated, in a supercell of 49 atoms whose images lie 9.8 Å apart. There, at one mean-value k-point, away from Γ, VASP relaxed 33 defect structures with PBEsol, and then, with r²SCAN+rVV10, the best at each charge that the defect held. A relaxation stops, often at its first step in the second functional, once it is predicted to gain under 4 meV more in the first or 8 meV in the second, and that gain is counted. One that runs out of steps may have up to 50 meV left. The size correction (after Kumagai and Oba) uses a static permittivity of 5.8 to 8.6 by axis.", "An electron that might trap itself beside it wasn't sought. Only the nearest neighbours are listed, so longer bonds may be left out.", "The remaining notes are on the crystal's structure and ground state.", "The gap in r²SCAN+rVV10 is typically 20 to 30% too narrow, by our tests."], "caution": "Some of these results are doubtful; see the notes after them.", "values": {"stable_charges": null, "transition_levels": null, "formation_energy_with_fermi_level_at_valence_band_top_eV": null, "formation_energy_with_fermi_level_in_mid_gap_eV": null}, "structure": {"cell": {"a": 3.685, "c": 36.643}, "sites": [["Mg", "3a", 0, 0, 0], ["Al", "6c", 0, 0, 0.2369], ["S", "6c", 0, 0, 0.1224], ["S", "6c", 0, 0, 0.2957]], "relaxed_in": "r²SCAN+rVV10", "starting_structure": "a calculated one from the Materials Project"}, "ground_state": {"method": "r²SCAN+rVV10", "program": "our DFT code", "energy_above_hull_meV_per_atom": 38, "magnetic_order": "none"}, "notes_on_the_results": {"notes": ["The band edges are HSE06's, by our DFT code, 3.0 eV apart. Aligned by the mean electrostatic potential, HSE06's valence-band top lies 0.43 eV below r²SCAN+rVV10's, and its conduction-band bottom 0.10 eV above r²SCAN+rVV10's, whose gap is 2.45 eV with the supercell's settings. Unless it is said below, a deep level stays put while those edges move, so its depth changes by that edge's shift.", "The defect's levels aren't settled, since at a charge of −4 the whole cell rearranged. Started from the same rearrangement, the perfect supercell gains nothing that matters in PBEsol, so the rearrangement is the defect's own, and reaches too far for this cell.", "The study goes on without counting those runs of the defect, so none of the numbers below is settled. That leaves no calculated state at a charge of −4, though one there may be stable. It may lie far lower, so any formation energy below may be far too high, and any charge beyond those that were calculated is a guess. As the Fermi level rises through the gap, the defect's charge goes from +1 to 0. (+1/0) lies 1.18 eV above the valence-band top and 1.80 eV below the conduction-band bottom.", "At a charge of 0, with four unpaired electrons and 93% of the atoms' spin on one Fe, it has 6 S at 2.48 Å, where Mg had 6 S at 2.54 Å. At a charge of +1, with five unpaired electrons and 85% of the atoms' spin on one Fe, it has 6 S at 2.45 Å, where Mg had 6 S at 2.54 Å.", "Formation energy, not settled: 0.32 eV with the Fermi level in mid-gap (−0.86 eV at the valence-band top and 0.32 eV at the conduction-band bottom), under the conditions of growth that favour the defect most, with chemical potentials, counted from the elements at 0 K, of −0.48 eV for Fe and −2.78 eV for Mg, in equilibrium with solid Al₂S₃ from the Materials Project, solid MgS from the Materials Project and solid FeAl₂S₄ (structure by analogy). Where the energy is below zero, the defect would form until it had moved the Fermi level. These energies put the crystal 10 meV per atom above its competing phases of other formulas, which is within the functional's error, so it is taken as level with them, which narrows the chemical potentials' range or fixes them.", "At a charge of +1 the defect can capture an electron from the conduction-band bottom, which frees 1.80 eV. Its luminescence isn't settled, since its levels aren't, so these numbers are only for information. The atoms then move, by 0.7 amu^½ Å in mass-weighted distance, and give 0.28 eV to phonons, so the emission peaks at 1.52 eV. Of that relaxation, 0.17 eV is the correction for the cell's size, mostly for the ions' polarisation beyond it. The motion and its forces are only those within the cell. By the forces that set off that motion, the phonons' mean energy is 51 meV, and so the Huang–Rhys factor is 5.6. That makes the band 0.28 eV wide at half its height in the cold, and 0.32 eV at 300 K. The two states' parabolas cross 2.0 eV up, which is the classical barrier to capture without light. Any error in HSE06's gap passes into these energies.", "At a charge of −4 at least one starting structure didn't settle, or rearranged the whole cell, and is left out. Where Fe has a partly filled d or f shell, its levels are less sure, since r²SCAN misplaces such a shell.", "These further numbers aren't settled. A state at a charge of −4 isn't counted, since the whole cell rearranged. If it is counted, then by r²SCAN+rVV10's own states, at +2, +1, 0, −1, −2, −3 and −4, (0/−4) lies 0.14 eV below the conduction-band bottom.", "The remaining notes are on the crystal's structure and ground state.", "The crystal lies 38 meV per atom above another structure of this formula, a measured one (COD 1536643) in space group Pnma."]}, "run_times": {"this_property": ["Our DFT code, r²SCAN single point, 2 runs (7 atoms): 4 s (100 k-points) and 5 s (256 k-points) on 4 vCPUs (AMD EPYC).", "Our DFT code, r²SCAN single point with band energies, 2 runs (7 atoms, 100 k-points): 4 s (bands at 19 k-points) and 5 s (bands at 59 k-points) on 4 vCPUs (AMD EPYC).", "Our DFT code, HSE06 single point with band energies (7 atoms, 100 k-points, bands at 2 k-points): 28 s on 16 vCPUs (AMD EPYC).", "Our DFT code, r²SCAN single point with band energies (7 atoms, 128 k-points, bands at 4 k-points): 8 s on 4 vCPUs (AMD EPYC).", "Our DFT code, r²SCAN DFPT Γ-point phonons, permittivity and Born charges with their ground state (7 atoms, 121 k-points, further k-points of its own for the field's response): 15 s on 16 vCPUs (AMD EPYC).", "pydefect, finite-size charge corrections, 40 runs: 2 to 3 s each on 4 vCPUs (AMD EPYC), summing to 87 s.", "Its runs, timed or not, include those on the perfect crystal, and any on an element, but not those behind its hull of competing phases."]}}